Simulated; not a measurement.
{"formula": "Ca6Ge2NF", "space_group": "Fm-3m", "property": "refractive index and optical absorption", "method": {"name": "r²SCAN by independent particles, moved to HSE06's gap, without excitons, local fields, phonons or spin–orbit coupling", "program": "dft", "known_error": "In our tests on 54 crystals with direct gaps over 1.2 eV, it missed the refractive index measured below the gap by 3% on average, while Abbe numbers were about a quarter too high, and absorption near the edge was often only half the measured."}, "caution": "Some of these results are doubtful; see the notes after them.", "values": {"refractive_index_at_long_wavelengths": 3.56, "electronic_permittivity": 12.7, "refractive_index_at_589_nm": 3.5, "abbe_number": null, "onset_of_direct_absorption_at_1_per_μm_eV": 0.7, "onset_above_band_gap_eV": 0.0, "onset_of_direct_absorption_at_10_per_μm_eV": 1.28, "direct_absorption_at_589_nm_per_μm": 28, "efficiency_of_an_ideal_solar_cell_0.5_μm_thick_by_direct_absorption_percent": 23.2}, "structure": {"cell": {"a": 9.545}, "sites": [["Ca", "24e", 0.2424, 0, 0], ["Ge", "8c", 0.25, 0.25, 0.25], ["N", "4a", 0, 0, 0], ["F", "4b", 0.5, 0.5, 0.5]], "relaxed_in": "r²SCAN", "starting_structure": "a calculated one from the Alexandria database"}, "ground_state": {"method": "r²SCAN", "program": "dft", "energy_above_hull_meV_per_atom": 0, "magnetic_order": "none"}, "notes_on_the_results": {"notes": ["Every transition is moved up by 0.25 eV, which makes the least direct gap 0.69 eV, as in HSE06. That is also its band gap.", "The transition across r²SCAN's least direct gap, at Γ, is allowed: its Kane energy 2|p|²/m is 4.05 eV, as a mean over polarisations. Several states lie at each end, and the Kane energy is summed over those at one end.", "Up to 8 eV, the mean ε₂, smoothed, has peaks of 11 at 2.8 eV, 14 at 3.6 eV, 9.0 at 4.6 eV and 2.2 at 7.6 eV.", "Light of 589 nm lies above the direct gap, so the index there is the real part of a complex one, which we haven't tested and which can change fast with the wavelength. The index doesn't rise from 656 nm to 486, where it is 3.58 and 3.37, so it has no Abbe number.", "Sunlight (AM1.5G) offers 60.8 mA/cm² above the band gap of 0.69 eV, of which a film 500 nm thick on a mirror, with no reflection at its front, absorbs 60.3. With only the radiative loss of a perfect absorber with that gap, a film's efficiency would be 23.2%.", "The onsets share the error of HSE06's gap. In our tests on 27 semiconductors to which it gave under 1 eV, HSE06 missed the measured gap by 0.2 eV on average.", "The remaining notes are on the crystal's structure and ground state.", "In r²SCAN, a gap as narrow as this crystal's is often half the real one, or less."]}, "run_times": {"this_property": ["HSE06 single point (10 atoms, 4×4×4 k-mesh): 10 s on 16 vCPUs (AMD EPYC).", "r²SCAN single point with independent-particle optics, 2 runs (10 atoms, 6×6×6 k-mesh): 8 s (1 k-point for the optics, 43 empty bands) and 57 s (72 empty bands) on 4 vCPUs (AMD EPYC).", "Together these used 7.0 vCPU-minutes."]}}